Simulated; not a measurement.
{"material": "amorphous SiO₂/largely crystalline HfO₂ with an oxide layer of In, at 3.6×10¹⁴ cations/cm²", "family": "thinner and thicker dipole layers between amorphous silica and largely crystalline hafnia", "design": {"dopant": "In", "codopant": null, "share": 50, "cations": 4}, "added_cations_1e14_per_cm2": {"In": 3.63}, "method": "Learned potentials made this structure. NEP89 quenched the two films, and PET-MAD relaxed them, and then, with every mass set to 25 u, melted the middle of the stack at 5000 K, held it at 3200 K for 4.5 ps, cooled it to 1400 K in 9 ps and then to 100 K, and relaxed it. r²SCAN at 500 eV (PAW, Γ point, dipole correction) then relaxed it for up to 12 steps, towards 0.12 eV/Å. Atoms tagged 0 stayed where the potentials put them, and those tagged 2 moved as one body. The undoped stacks' and crystalline oxides' values were calculated beforehand in the DFT code, with the same PAW files. A threshold shift is the vacuum step of a blank, which is the same stack with a layer of HfO₂, less this stack's. The blank's layer has as many cations as this one. What HSE06 adds to the blank is taken from a blank with eight. No cell was tested for whether bonds still join the silica to the hafnia.", "check_against_measurements": "At this dose the method failed its check. With La, Al and Y, mean shifts from the blank were 0.165 V off, where predicting no shift gives 0.166, though the three came out in the measured order. From the stack with no layer, which wasn't the check's zero, they were 0.05 V off. The measured values were interpolated or scaled from other doses, and the other elements and quantities are unchecked at this one. No measured shift was compared for In.", "limits": "There is no silicon channel, gate metal or fixed charge, and the layer was put at the interface by hand. The potentials have no explicit long-range electrostatics. PET-MAD's energies favour large dipoles more than r²SCAN's do, so it probably exaggerates differences between layers. The slab's free faces can set its gap. The melt's height is fixed by an assumed volume for each oxide, which the added thickness mostly repeats.", "note": "This is one small glass. Its step scatters from glass to glass by 0.6 to 1.2 V, depending on the layer, so only the mean of many is a prediction. A state's shares are as the DFT code divides it among the atoms, and another division would give other shares.", "zero_of_the_shifts": "The blank only adds HfO₂ to HfO₂, which should shift nothing, yet its vacuum step lies 0.21 ± 0.05 V from that of the stack with no layer, for an unknown cause. So the zero of these shifts is unsure by about that much, and those from the blank were mostly more negative than the measured ones. This layer's mean shift is negative from the blank and positive from the stack with no layer, so the calculation doesn't show which way it moves a threshold.", "threshold_shift_of_all_cells_V": {"mean": -0.152, "standard_error": 0.062, "cells": 127, "mean_from_the_stack_with_no_layer": 0.06}, "r2SCAN": {"vacuum_step_hafnia_less_silica_eV": -1.776, "slab_gap_eV": 3.704, "highest_filled_state_shares": {"Si": 0.0, "O": 0.96, "Hf": 0.04, "In": 0.0}, "lowest_empty_state_shares": {"Si": 0.03, "O": 0.56, "Hf": 0.11, "In": 0.3}, "threshold_shift_V": -0.631, "largest_force_left_eV_per_angstrom": 0.065, "dopants": {"In": {"effective_coordination_number": 4.74, "oxygen_bond_angstrom": 2.122, "share_of_its_oxygens_on_Si": 0.5, "share_of_its_oxygens_on_Hf": 0.62}}, "Si_O_Si_bridges": 41, "oxygens_on_one_Si": 15, "O_O_bonds": 0}, "structure_from_the_learned_potentials": {"cell_angstrom": [10.5, 10.5, 28.0], "elements": "Si O O O O O Si O O O O O Si Si O Si O O O Si O O O Si O Si Si Si O O Si Si O Si Si Si O O O Si Si O Si O O Si O O O O O Si O Si O O O O Si O Si O Si O O O O O O O O O O O O O O O Hf Hf O O O O O Hf Hf Hf Hf O O O O O O O Hf O Hf Hf O Hf O Hf Hf O O O O O Hf O O O O O O Hf O O O Hf O O Hf Hf O Hf O O Hf O Hf Hf O Hf O O O O O O Hf Hf In In In O O O In O O O", "tags": "1101111100111111100001001000011101100010000010000010101010100010111001111112221212212121112122112122222122211121121221121211111222122122111222111111111111", "positions_angstrom": [[10.087, 2.079, 11.617], [2.871, 4.703, 16.594], [5.498, 1.942, 7.853], [5.187, 8.797, 11.902], [3.835, 0.93, 12.596], [3.749, 7.94, 9.856], [2.553, 6.898, 9.511], [5.034, 0.39, 15.014], [8.62, 5.064, 6.753], [3.021, 6.167, 8.059], [3.223, 3.302, 11.77], [10.028, 0.999, 12.873], [5.232, 8.011, 10.529], [7.28, 3.084, 11.941], [9.304, 8.148, 16.808], [9.228, 6.959, 12.841], [5.873, 6.513, 10.651], [2.45, 4.68, 5.85], [6.457, 4.384, 8.082], [3.416, 8.642, 6.314], [3.221, 0.674, 7.493], [8.16, 5.803, 9.345], [1.993, 8.897, 7.11], [6.089, 3.212, 7.031], [2.793, 0.083, 16.664], [8.752, 9.887, 7.375], [2.376, 6.126, 6.544], [6.188, 8.374, 7.865], [5.011, 3.895, 6.027], [3.954, 1.553, 9.974], [1.819, 6.722, 12.462], [4.23, 2.048, 11.514], [9.232, 0.253, 6.076], [7.402, 6.018, 10.755], [10.367, 2.717, 17.695], [0.744, 7.982, 7.637], [3.233, 3.182, 7.846], [9.786, 8.64, 7.548], [1.123, 7.603, 9.163], [7.53, 5.58, 7.869], [8.826, 3.444, 6.654], [0.48, 1.343, 7.693], [0.002, 1.269, 6.134], [3.533, 9.895, 5.284], [2.3, 6.177, 10.953], [3.462, 3.5, 6.246], [7.404, 2.807, 6.183], [4.726, 8.61, 7.247], [8.807, 0.345, 8.694], [3.287, 2.171, 5.34], [6.349, 8.314, 15.311], [3.953, 1.818, 8.395], [0.52, 3.29, 12.164], [2.821, 0.724, 5.887], [0.186, 6.39, 12.637], [9.991, 2.781, 5.727], [5.822, 2.48, 11.644], [9.069, 2.975, 8.196], [1.898, 5.07, 17.834], [6.768, 6.92, 7.447], [9.789, 1.638, 8.754], [0.836, 6.633, 6.706], [2.011, 3.585, 12.829], [7.237, 9.408, 7.201], [7.774, 3.015, 13.518], [0.112, 1.631, 10.164], [8.532, 2.394, 11.201], [3.229, 7.18, 5.633], [1.272, 0.677, 5.373], [8.342, 7.102, 11.517], [3.0, 7.307, 13.56], [6.195, 8.72, 9.431], [1.03, 3.747, 18.144], [0.421, 1.195, 18.044], [0.657, 9.136, 18.421], [10.024, 5.358, 22.667], [1.967, 5.364, 22.706], [7.535, 3.616, 20.898], [3.236, 1.228, 14.987], [0.819, 0.108, 22.287], [7.816, 0.442, 17.765], [10.062, 3.608, 20.71], [1.968, 8.858, 22.706], [8.944, 2.952, 18.415], [4.769, 5.37, 22.648], [2.27, 10.472, 18.513], [3.4, 8.863, 21.172], [9.668, 10.124, 17.453], [4.334, 3.372, 18.195], [6.153, 8.096, 18.343], [4.77, 1.869, 22.65], [1.464, 8.473, 12.127], [10.061, 7.11, 20.71], [4.81, 7.115, 20.69], [3.267, 1.817, 19.029], [10.135, 0.03, 15.489], [8.652, 5.366, 21.194], [6.168, 2.646, 18.315], [8.652, 1.866, 21.194], [0.82, 7.111, 22.289], [7.537, 7.118, 20.899], [6.06, 0.118, 22.282], [4.769, 8.867, 22.646], [4.578, 6.983, 18.478], [0.821, 3.61, 22.289], [2.281, 0.11, 20.888], [4.809, 3.613, 20.693], [7.598, 0.743, 15.155], [8.69, 5.669, 18.957], [4.391, 2.481, 16.384], [6.062, 3.617, 22.281], [7.304, 4.666, 11.639], [5.299, 0.016, 17.64], [7.209, 5.368, 22.711], [5.582, 5.178, 18.234], [2.284, 3.613, 20.891], [10.024, 8.866, 22.666], [6.244, 1.42, 16.465], [7.29, 3.24, 16.116], [1.971, 1.859, 22.706], [7.638, 5.744, 16.337], [6.062, 7.118, 22.278], [3.916, 7.294, 16.593], [2.141, 5.133, 13.303], [8.028, 7.542, 15.429], [7.087, 4.607, 14.681], [5.27, 4.956, 14.413], [3.401, 1.862, 21.174], [7.212, 1.869, 22.716], [7.533, 0.119, 20.9], [7.473, 4.307, 17.937], [7.209, 8.869, 22.712], [3.4, 5.365, 21.174], [6.594, 9.892, 18.956], [2.281, 7.113, 20.887], [8.651, 8.868, 21.193], [8.583, 8.916, 19.119], [10.084, 2.779, 16.085], [3.42, 8.832, 19.047], [4.808, 0.116, 20.693], [10.029, 1.86, 22.663], [10.06, 0.106, 20.707], [9.916, 7.267, 18.603], [9.154, 1.687, 14.716], [4.641, 9.159, 16.111], [0.41, 9.61, 13.649], [3.39, 9.319, 12.615], [3.114, 5.274, 18.984], [9.254, 8.318, 13.772], [2.168, 2.679, 14.149], [3.524, 5.842, 14.957], [0.952, 6.346, 17.776], [8.328, 6.074, 13.901], [2.304, 10.09, 14.226]]}, "structure_after_r2SCAN": {"cell_angstrom": [10.5, 10.5, 28.0], "elements": "Si O O O O O Si O O O O O Si Si O Si O O O Si O O O Si O Si Si Si O O Si Si O Si Si Si O O O Si Si O Si O O Si O O O O O Si O Si O O O O Si O Si O Si O O O O O O O O O O O O O O O Hf Hf O O O O O Hf Hf Hf Hf O O O O O O O Hf O Hf Hf O Hf O Hf Hf O O O O O Hf O O O O O O Hf O O O Hf O O Hf Hf O Hf O O Hf O Hf Hf O Hf O O O O O O Hf Hf In In In O O O In O O O", "tags": "1101111100111111100001001000011101100010000010000010101010100010111001111112221212212121112122112122222122211121121221121211111222122122111222111111111111", "positions_angstrom": [[9.988, 2.052, 11.597], [2.668, 4.681, 16.552], [5.498, 1.942, 7.853], [5.12, 8.761, 11.903], [3.722, 0.896, 12.575], [3.695, 7.936, 9.868], [2.521, 6.878, 9.507], [4.888, 0.361, 14.988], [8.62, 5.064, 6.753], [3.021, 6.167, 8.059], [3.101, 3.266, 11.767], [9.926, 0.941, 12.818], [5.188, 7.991, 10.519], [7.194, 3.054, 11.914], [9.056, 8.106, 16.784], [9.115, 6.918, 12.847], [5.803, 6.48, 10.609], [2.45, 4.68, 5.85], [6.457, 4.384, 8.082], [3.416, 8.642, 6.314], [3.221, 0.674, 7.493], [8.145, 5.799, 9.35], [1.993, 8.897, 7.11], [6.089, 3.212, 7.031], [2.602, 0.042, 16.635], [8.752, 9.887, 7.375], [2.376, 6.126, 6.544], [6.188, 8.374, 7.865], [5.011, 3.895, 6.027], [3.915, 1.548, 9.969], [1.72, 6.7, 12.426], [4.131, 2.029, 11.516], [9.232, 0.253, 6.076], [7.334, 5.994, 10.732], [10.154, 2.683, 17.638], [0.744, 7.982, 7.637], [3.233, 3.182, 7.846], [9.786, 8.64, 7.548], [1.102, 7.594, 9.16], [7.53, 5.58, 7.869], [8.826, 3.444, 6.654], [0.48, 1.343, 7.693], [0.002, 1.269, 6.134], [3.533, 9.895, 5.284], [2.236, 6.14, 10.935], [3.462, 3.5, 6.246], [7.404, 2.807, 6.183], [4.726, 8.61, 7.247], [8.807, 0.345, 8.694], [3.287, 2.171, 5.34], [6.148, 8.273, 15.298], [3.953, 1.818, 8.395], [0.384, 3.278, 12.17], [2.821, 0.724, 5.887], [0.084, 6.382, 12.627], [9.991, 2.781, 5.727], [5.718, 2.47, 11.671], [9.069, 2.975, 8.196], [1.676, 5.031, 17.78], [6.768, 6.92, 7.447], [9.789, 1.638, 8.754], [0.836, 6.633, 6.706], [1.883, 3.558, 12.816], [7.237, 9.408, 7.201], [7.689, 2.985, 13.49], [0.084, 1.63, 10.17], [8.435, 2.352, 11.162], [3.229, 7.18, 5.633], [1.272, 0.677, 5.373], [8.229, 7.087, 11.528], [2.9, 7.276, 13.518], [6.164, 8.704, 9.436], [0.834, 3.692, 18.086], [0.192, 1.158, 17.995], [0.416, 9.096, 18.38], [9.77, 5.304, 22.635], [1.713, 5.31, 22.674], [7.281, 3.562, 20.866], [3.086, 1.185, 14.963], [0.565, 0.054, 22.254], [7.606, 0.405, 17.757], [9.807, 3.554, 20.677], [1.714, 8.803, 22.674], [8.727, 2.94, 18.334], [4.514, 5.316, 22.616], [2.042, 10.423, 18.474], [3.145, 8.808, 21.139], [9.45, 10.079, 17.403], [4.108, 3.319, 18.173], [5.911, 8.054, 18.329], [4.516, 1.815, 22.617], [1.364, 8.436, 12.078], [9.807, 7.056, 20.678], [4.556, 7.06, 20.657], [3.035, 1.758, 18.999], [9.993, -0.03, 15.449], [8.398, 5.312, 21.162], [5.945, 2.604, 18.299], [8.397, 1.812, 21.161], [0.565, 7.056, 22.256], [7.283, 7.064, 20.866], [5.806, 0.064, 22.249], [4.514, 8.813, 22.613], [4.349, 6.936, 18.452], [0.566, 3.555, 22.256], [2.027, 0.056, 20.856], [4.554, 3.559, 20.661], [7.47, 0.74, 15.164], [8.435, 5.636, 18.928], [4.178, 2.427, 16.367], [5.807, 3.563, 22.249], [7.231, 4.632, 11.599], [5.096, -0.03, 17.611], [6.954, 5.313, 22.679], [5.34, 5.131, 18.2], [2.029, 3.559, 20.859], [9.77, 8.812, 22.633], [6.065, 1.381, 16.447], [7.021, 3.226, 16.087], [1.716, 1.805, 22.674], [7.437, 5.712, 16.294], [5.807, 7.063, 22.246], [3.705, 7.257, 16.564], [2.009, 5.105, 13.283], [7.828, 7.499, 15.38], [6.925, 4.568, 14.641], [5.115, 4.924, 14.354], [3.146, 1.808, 21.142], [6.957, 1.815, 22.684], [7.279, 0.065, 20.867], [7.237, 4.281, 17.893], [6.954, 8.815, 22.68], [3.145, 5.311, 21.141], [6.379, 9.848, 18.928], [2.026, 7.059, 20.854], [8.397, 8.814, 21.16], [8.347, 8.868, 19.092], [9.895, 2.745, 16.022], [3.173, 8.779, 19.011], [4.554, 0.062, 20.66], [9.774, 1.805, 22.63], [9.805, 0.052, 20.675], [9.671, 7.218, 18.57], [9.034, 1.622, 14.649], [4.431, 9.122, 16.086], [0.296, 9.55, 13.616], [3.294, 9.278, 12.562], [2.865, 5.233, 18.951], [9.12, 8.281, 13.768], [2.022, 2.643, 14.131], [3.374, 5.807, 14.93], [0.701, 6.289, 17.732], [8.22, 6.011, 13.887], [2.197, 10.02, 14.189]]}, "run_times": ["melt and quench of 2 cells with the learned potential PET-MAD, 64 runs (154 atoms): 1,990 to 5,156 s each on 4 vCPUs (AMD EPYC, Intel Xeon).", "r²SCAN relaxation, 127 runs (154 atoms): 94 to 569 s each on 16 vCPUs (AMD EPYC, Intel Xeon).", "HSE06 single point, 4 runs (154 atoms): 332 to 412 s each on 16 vCPUs (AMD EPYC)."]}